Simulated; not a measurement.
{"formula": "CrTaO4", "space_group": "C2/m", "property": "magnetocrystalline anisotropy and orbital moments", "method": {"name": "r²SCAN with spin–orbit coupling, in the projected form, by second variation", "program": "dft", "known_error": "On insulators with first-row d³ or high-spin d⁵ ions in our tests, it missed the measured anisotropy by up to 0.35 meV per magnetic atom. On eight of those in the DFT code, second variation missed by up to 0.13 meV, which was half of that crystal's measured value, and gave the wrong sign for one with a tiny anisotropy. r²SCAN has no unique form for spins that can tilt. On 60 random magnets with small cells, in the DFT code but with older PAW data and coarser k-meshes, the spin–orbit part in its multicollinear form, which we trust less, differed from the projected form's by a median of 21%, and had the other sign for 6. In the projected form, second variation came within 10% of self-consistent runs for 56 of the 58 of those that had both."}, "notes": ["These values belong to the calculated collinear order, which may well not be the real one, and another order would have others.", "Spin–orbit coupling is added to the collinear state by second variation. In r²SCAN the spin moments within atomic spheres are Cr ±2.35 μB. This calculation leaves out the U, so its moments and gap differ from the ground state's. Without spin–orbit coupling, and on a rough k-mesh, the gap is about 2.3 eV.", "With so heavy an element, second variation can be a third off a self-consistent result.", "The anisotropy is for 0 K, and includes the dipolar energy. We haven't tested the orbital moments against measurements.", "An element's sites are numbered as they come in the structure.", "The remaining notes are on the crystal's structure and ground state.", "In our tests on oxides, the gap in r²SCAN with a U missed measured ones by 0.5 eV on average, and was about as often too wide as too narrow.", "r²SCAN+U can choose the wrong magnetic order, or give one to a crystal that really has none."], "caution": "Some of these results are doubtful; see the notes after them.", "structure": {"cell": {"a": 12.336, "b": 3.877, "c": 6.581, "beta": 107.75}, "sites": [["Cr", "4i", 0.2034, 0, 0.3179], ["Ta", "4i", 0.1053, 0, 0.7269], ["O", "4i", 0.0552, 0, 0.3656], ["O", "4i", 0.1423, 0, 0.0137], ["O", "4i", 0.2602, 0, 0.6445], ["O", "4i", 0.364, 0, 0.301]], "relaxed_in": "r²SCAN+U (U = 1 eV on Cr)", "starting_structure": "a calculated one from the Alexandria database"}, "values": {"anisotropy_constant_MJ_per_m3": 0.18, "anisotropy_energy_meV_per_magnetic_atom": 0.084, "easy_axis": "b", "hard_axis": "[0.11 0 1]", "direction_is_clear_of_the_known_error": false, "orbital_moments_μB": {"spins along b": {"Cr": -0.035, "O3": 0.001}, "spins along [1 0 0.20]": {"Cr": -0.03, "O3": 0.002}}}, "ground_state": {"method": "r²SCAN+U", "program": "dft", "energy_above_hull_meV_per_atom": 16, "magnetic_order": "antiferromagnetic"}, "notes_on_the_results": {"notes": ["In the calculated order, spins are parallel out to 3.88 Å, and opposed in all of the Cr–Cr pairs at 5.05 Å and in all at 5.47 Å. The real crystal's pattern can be another.", "The easiest direction comes out as b. Spins along [1 0 0.20] cost 0.084 meV per magnetic atom more, and along [0.11 0 1], the hardest, 0.212. The barrier between the first two is K = 0.180 MJ/m³. In our tests on insulators semilocal functionals have missed by as much as this K, so which direction is easiest is in some doubt.", "In meV per magnetic atom, the energy along [1 0 0.20] less that along b is made of +0.046 from spin–orbit coupling in second variation and +0.038 from the dipolar fields between the atoms (without a sample's shape). Half the change in each element's spin–orbit energy is Cr +0.016, Ta +0.032, O −0.002. That splits what two elements cause together equally between them, and would add up to the first part if second order were exact.", "Orbital moments are means over a site's atoms, projected on orthogonalised (Löwdin) atomic orbitals, in second variation, and positive where parallel to the atom's spin.", "The dipolar part is summed over the spin density of the run without spin–orbit coupling. It leaves out each atom's field on itself, taking an atom to be all the points that lie nearest to it. With touching spheres as the atoms, it would be +0.039 meV per magnetic atom, in place of +0.038.", "In its projected form, r²SCAN sees the spin density only along the direction that is being tested, so a tilt of the spins away from that direction has no exchange field.", "The finest k-mesh has 288 points, with a smearing of 0.05 eV. The directions are compared by their free energies at that smearing. The PAW data and the cutoff, of 594 eV, are the defaults of the DFT code.", "The remaining notes are on the crystal's structure and ground state.", "The crystal lies 16 meV per atom above another structure of this formula, one from the Materials Project in space group I4_1md."]}, "run_times": {"this_property": ["r²SCAN single point (24 atoms, 36 k-points, spin-polarised): 19 s on 4 vCPUs (Intel Xeon).", "NumPy and SciPy, dipolar sum over the spin density: 11 s on 4 vCPUs (Intel Xeon).", "r²SCAN single point with force-theorem magnetic anisotropy, continued from the converged state, 2 runs (24 atoms, 36 k-points, spin-polarised): 80 s and 5.3 min (288-point k-mesh for the non-self-consistent bands) on 4 vCPUs (Intel Xeon).", "Together these used 29 vCPU-minutes."]}}